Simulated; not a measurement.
{"formula": "Ba3Pt2As4", "space_group": "C2/m", "property": "relaxed structure and formation energy", "method": {"name": "r²SCAN+rVV10", "program": "our DFT code"}, "notes": ["DFT took every step of the relaxation. No distortion of lower symmetry was looked for, except any that an order of spins or orbitals brings, so the crystal may be unstable against one.", "The values with spin–orbit coupling rest on a further run, with no atom moved. All the others leave it out. In our tests on six compounds, our DFT code and VASP differed by 0.01 eV per atom on average in the coupling's effect on the formation energy.", "The hull is built from a list of measured and predicted phases of these elements, in the same method. Most of those were relaxed by a learned potential and then loosely by DFT, which in a few left the potential's cell as it was.", "In our tests the cohesive energies of 22 transition metals missed by 0.4 eV per atom on average, and a compound carries its elements' errors in proportion.", "The states at the Fermi level are averaged over about 0.1 eV.", "A label such as Ba1 counts that element's sites, in the structure's order.", "The formation energy is relative to bcc Ba, fcc Pt and grey As.", "Our list of phases has no other structure of this formula, so none was compared."], "values": {"formation_energy_eV_per_atom": -1.099, "energy_above_hull_meV_per_atom": 20, "cohesive_energy_eV_per_atom": 4.56, "band_gap_eV": 0.0, "states_at_fermi_level_per_eV_per_atom": 0.37, "unenhanced_sommerfeld_coefficient_mJ_per_K2_per_mol_of_atoms": 0.87, "density_g_per_cm3": 7.79, "volume_Å3_per_atom": 26.11, "magnetic_order": "none", "formation_energy_with_spin_orbit_eV_per_atom": -1.083, "band_gap_with_spin_orbit_eV": 0.0, "states_at_fermi_level_with_spin_orbit_per_eV_per_atom": 0.38, "dimensions_of_bonding": 3, "is_polar": false, "nearest_neighbours_Å": {"Pt–As": 2.44, "Ba–As": 3.3, "Ba–Pt": 3.34}, "neighbours": {"Ba1": "8 As (2 at 3.30, 4 at 3.34 and 2 at 3.60 Å) and 4 Pt at 3.57 Å", "Ba2": "4 Pt (1 at 3.34, 2 at 3.43 and 1 at 3.46 Å) and 8 As at 3.40 to 3.59 Å", "Pt": "3 As (1 at 2.44 and 2 at 2.49 Å) and 6 Ba at 3.34 to 3.57 Å [PtAs₃ trigonal plane]", "As1": "2 Pt at 2.49 Å, 1 As at 2.62 Å and 6 Ba at 3.30 to 3.59 Å", "As2": "1 Pt at 2.44 Å, 2 As at 2.65 Å and 6 Ba at 3.34 to 3.60 Å"}, "lowest_mixture_of_other_formulas": [{"formula": "BaPtAs", "space_group": "P2_13", "share_of_atoms": 0.518, "formation_energy_eV_per_atom": -1.148, "structure_is_from": "the Materials Project"}, {"formula": "Ba3As4", "space_group": "Fdd2", "share_of_atoms": 0.346, "formation_energy_eV_per_atom": -1.213, "structure_is_by_analogy": true}, {"formula": "BaPt4As6", "space_group": "C2/c", "share_of_atoms": 0.136, "formation_energy_eV_per_atom": -0.772, "structure_is_from": "the Materials Project"}], "energy_above_that_mixture_meV_per_atom": 20}, "structure": {"cell": {"a": 12.065, "b": 4.421, "c": 8.847, "beta": 95.14}, "sites": [["Ba", "2a", 0, 0, 0], ["Ba", "4i", 0.3342, 0, 0.3345], ["Pt", "4i", 0.3838, 0, 0.7116], ["As", "4i", 0.0491, 0, 0.3736], ["As", "4i", 0.2926, 0, 0.9468]], "relaxed_in": "r²SCAN+rVV10", "before_relaxation": {"source": "a calculated one from the Alexandria database", "space_group": "C2/m", "cell": {"a": 12.192, "b": 4.508, "c": 8.941, "beta": 94.72}, "sites": [["Ba", "2a", 0, 0, 0], ["Ba", "4i", 0.3346, 0, 0.3341], ["Pt", "4i", 0.3863, 0, 0.711], ["As", "4i", 0.0507, 0, 0.3728], ["As", "4i", 0.2873, 0, 0.943]]}}, "notes_on_the_results": {"notes": ["Through its 8 As, Ba1 shares faces with 6 Ba, edges with 6 Ba and 4 Pt, and corners with 8 Ba and 2 Pt. Through its 8 As, Ba2 shares faces with 6 Ba, edges with 6 Ba and 4 Pt, and corners with 8 Ba and 5 Pt. Through its 3 As, Pt shares edges with 6 Ba, and corners with 6 Ba and 2 Pt (Pt–As–Pt 125°).", "No lower state came from starting with parallel or opposed spins."], "on_the_method": {"known_error": "On compounds with a large volume per atom in our tests, it missed measured formation enthalpies by 0.06 eV per atom and volumes by 1.7% on average. Its competing phases and elements may have used any of our builds. Put on one zero, their energies agreed within 0.13 meV per atom in nine of ten, but about one magnetic run in fifty ended in another state."}}, "run_times": {"relaxation_and_ground_state": ["The learned potential PET-MAD, first guess at the structure, which DFT may not use (9 atoms): 11 s on 4 vCPUs (AMD EPYC).", "Our DFT code, r²SCAN+rVV10 single point, 6 runs (9 atoms): from 12 s (162 k-points, light settings) to 19 s (50 k-points, spin-polarised) on 4 vCPUs (AMD EPYC), summing to 91 s.", "Our DFT code, r²SCAN+rVV10 single point, 16 runs: from 7 s (9 atoms, 144 k-points, spin-polarised, light settings) to 18 s (18 atoms, 72 k-points, spin-polarised, light settings) on 16 vCPUs (AMD EPYC), summing to 3.3 min.", "Our DFT code, r²SCAN+rVV10 relaxation, 3 runs (9 atoms): from 10 s (60 k-points, 6 steps) to 17 s (162 k-points, 8 steps) on 16 vCPUs (AMD EPYC), summing to 39 s.", "Our DFT code, r²SCAN+rVV10 single point with band energies (9 atoms, 200 k-points, bands at 264 k-points): 19 s on 16 vCPUs (AMD EPYC).", "Our DFT code, r²SCAN+rVV10 single point with density of states (9 atoms, 96 k-points, 768-point k-mesh for the density of states): 17 s on 16 vCPUs (AMD EPYC).", "Our DFT code, r²SCAN+rVV10+SOC single point with density of states (9 atoms, 96 k-points, 768-point k-mesh for the density of states): 41 s on 16 vCPUs (AMD EPYC).", "Together these used 91 vCPU-minutes."]}}